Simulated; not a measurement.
{"title": "Ordered monolayers of R–PO(OH)₂ (R = octadecyl) on bare monoclinic WO₃(001)", "method": "Plane-wave PAW DFT in VASP 6.6.1, at 0 K with no vibrations. rev-vdW-DF2 relaxed the structures, and r²SCAN+rVV10, optB88-vdW and BEEF-vdW are single points on those. The three vdW-DFs use VASP's recommended PAW datasets at 500 eV, and r²SCAN+rVV10 harder ones at 600 eV. The single points have real-space projectors, a dipole correction and on a metal a finer mesh of k-points than the relaxations. Smearing is Gaussian, of 0.15 eV on a metal and otherwise 0.03, and energies are extrapolated to none. At each density, rigid molecules with extended chains were packed from random starts, the learned potential PET-MAD-S with D3 relaxed and varied the best of those, and DFT relaxed the lowest few. The free molecule is the lowest of up to four conformers, with its chain extended. A second search on the potential began from the lowest arrangements of the heads and their protons that it had found with ethyl tails.", "known_errors": "This kind of calculation missed our marks against measured monolayers, each of which was compared at its measured density, or else at the one with the lowest energy per molecule. For 33 layers the change of work function was off by 0.5 to 0.6 eV (69 to 87%, by the functional), mostly too negative, which is about as poor as guessing one value. Only 8 of those were measured from a clean face, and there rev-vdW-DF2 was off by 0.4 eV (56%). The tilts of 22 were off by 23° (109%), mostly too large. The thicknesses of 13 were off by 18%, and the densities of 18 by 19%, both mostly too small. The energies are unchecked. A second, harder search of 55 random layers found a packing over 0.1 eV lower for 3 of them, by up to 0.3 eV (16%). It moved their changes of work function, which depend strongly on the packing, by about 0.14 eV (12%) on average, and by up to 1.6 eV. Finer k-points moved 16 layers' energies by at most 0.02 eV (0.3% on average). The layer is a perfect crystal with at most three molecules in its cell, on a flat face. So small a cell can space the heads unevenly, which overstates a layer's crowding. A real layer has disordered chains, domains and pinholes, and may rebuild the face, as thiolates do on Cu, Ag and Au by binding adatoms. The search started from the stated form of the head, with acidic protons free to move, so another form may be lower. No barrier to forming the layer, or to its falling apart, was calculated. The energies leave out the entropy that a gas loses on binding, and any solvent, so they don't by themselves say which density forms. ", "face": {"name": "bare monoclinic WO₃(001)", "made": "The slab was cut from the bulk crystal, with 4 layers of octahedra, of which the lowest 2 are held. Half of the outer W keep their upright O. Its back is bare and relaxed. It keeps the lattice constants of r²SCAN+rVV10, and was relaxed again in each layer's own cell.", "caveat": "The crystal's relaxed lattice is up to 2.5% from the measured one (Acta Cryst. B 25, 1420), and the slab's W planes lie 3 to 4% further apart than in that relaxed crystal."}, "molecule": {"formula": "C₁₈H₃₉O₃P", "smiles": "OP(=O)(O)CCCCCCCCCCCCCCCCCC", "R": "octadecyl"}, "equation": "R–PO(OH)₂ → RPO₃H* + H*", "notation": "* marks what is on the face, and a negative energy is downhill from the clean face and the gas. The H* is on one of the face's anions. A tilt is from the face's normal, and the thickness runs from the clean face's highest atom to each molecule's highest, both other than H, and is averaged over the cell's molecules. The change of work function is that of the vacuum level over the face, against that under the slab. It leaves out band bending.", "layers": [{"molecules_per_nm²": 3.69, "area_per_molecule_Å²": 27.1, "molecules_in_the_cell": 2, "k_points": "2×2", "energy_of_the_equation_per_molecule_eV": {"rev-vdW-DF2": -3.34, "r²SCAN+rVV10": -3.46, "optB88-vdW": -4.1, "BEEF-vdW": -2.45}, "energy_per_area_in_rev-vdW-DF2_eV_per_nm²": -12.3, "change_of_work_function_eV": {"rev-vdW-DF2": -1.99, "r²SCAN+rVV10": -2.02, "optB88-vdW": -2.0, "BEEF-vdW": -2.0}, "tilt_of_each_tail_degrees": [51, 50], "thickness_Å": 16.7, "gauche_bonds_within_the_cell's_tails": 0, "each_molecule's_bonds_to_the_face_Å": ["O–W 2.19", "O–W 2.15"], "packings_relaxed_with_the_potential": 476, "doubts": ["Some of these results are doubtful; see the notes after them."], "notes_on_the_results": {"doubts": ["Protons moved as it relaxed. In each cell the molecules have given none to the face, where by the equation they give 2. The values are of the relaxed structure."]}}, {"molecules_per_nm²": 1.84, "area_per_molecule_Å²": 54.2, "molecules_in_the_cell": 1, "k_points": "2×2", "energy_of_the_equation_per_molecule_eV": {"rev-vdW-DF2": -3.29, "r²SCAN+rVV10": -3.38, "optB88-vdW": -3.98, "BEEF-vdW": -2.7}, "energy_per_area_in_rev-vdW-DF2_eV_per_nm²": -6.1, "change_of_work_function_eV": {"rev-vdW-DF2": -1.12, "r²SCAN+rVV10": -1.13, "optB88-vdW": -1.12, "BEEF-vdW": -1.12}, "tilt_of_each_tail_degrees": [69], "thickness_Å": 9.3, "gauche_bonds_within_the_cell's_tails": 0, "each_molecule's_bonds_to_the_face_Å": ["O–W 2.12"], "packings_relaxed_with_the_potential": 239, "DFT's_other_packings_above_it_eV_per_molecule": [0.06, 0.06], "doubts": ["Some of these results are doubtful; see the notes after them."], "notes_on_the_results": {"doubts": ["Protons moved as it relaxed. In each cell the molecules have given none to the face, where by the equation they give 1. The values are of the relaxed structure."]}}], "between_the_densities": {"molecules_per_nm²_with_the_lowest_energy_per_molecule": {"rev-vdW-DF2": 3.69, "r²SCAN+rVV10": 3.69, "optB88-vdW": 3.69, "BEEF-vdW": 1.84}, "one_density_is_within_0.05_eV_of_the_lowest_in_every_method": false, "energy_of_each_added_molecule_eV": {"from 1.84 to 3.69 per nm²": {"rev-vdW-DF2": -3.4, "r²SCAN+rVV10": -3.5, "optB88-vdW": -4.2, "BEEF-vdW": -2.2}}, "note": "An added molecule's energy is a small difference between two layers, which magnifies their errors several times."}, "structure_of_one_layer": {"molecules_per_nm²": 3.69, "cell_Å": [[5.187, 5.208, 0.0], [-5.229, 5.208, 0.0], [0.0, 0.0, 60.0]], "atoms_Å": ["O -0.80 6.32 1.00 held", "O -1.10 1.44 1.01 held", "O 2.88 4.85 2.70 held", "O -2.56 7.49 2.78 held", "O -4.86 5.13 2.78 held", "W 4.05 6.33 2.66 held", "W -1.08 6.26 2.66 held", "O -2.29 4.81 2.75 held", "O 0.05 7.77 3.19 held", "W -3.74 3.76 3.41 held", "W 1.56 3.66 3.41 held", "O 0.37 5.11 3.17 held", "O 2.63 7.51 3.17 held", "O 0.11 2.53 3.24 held", "O 4.07 5.95 4.96 held", "O -1.42 6.23 4.98 held", "O 1.92 3.69 5.10 held", "O -3.69 4.07 5.10 held", "O 0.40 7.39 6.67 held", "O -2.21 2.54 6.73 held", "O 0.05 4.71 6.72 held", "W -1.01 6.20 6.66 held", "W -1.07 1.10 6.66 held", "O 0.46 2.13 6.73 held", "O 2.63 5.15 7.22 held", "W 1.60 3.62 7.29 held", "W -3.71 3.69 7.29 held", "O -0.02 9.96 7.22 held", "O -2.19 7.70 7.23 held", "O -2.53 5.11 7.28 held", "O -0.68 6.24 8.86 held", "O -0.98 1.37 8.87 held", "O 1.52 8.46 9.00", "O 1.22 3.57 9.01", "O 3.16 4.64 10.58", "O -2.55 7.25 10.70", "O -4.61 5.14 10.65", "W 4.24 6.16 10.59", "W -1.01 6.18 10.60", "O -2.01 4.60 10.65", "O 0.03 7.76 11.10", "W 1.61 8.75 11.16", "W 1.59 3.60 11.15", "O 0.59 5.17 11.05", "O 2.68 7.22 11.11", "O 0.08 2.51 11.18", "O 4.28 5.82 12.79", "O -1.18 6.07 12.79", "O 1.91 3.64 12.89", "O -3.51 3.87 12.89", "O 0.68 7.17 14.53", "O -1.89 2.49 14.59", "O 0.11 4.56 14.78", "W -0.92 6.21 14.55", "W 4.34 6.05 14.55", "O 0.71 1.94 14.62", "O 2.72 5.12 14.96", "W 1.65 3.54 15.05", "W 1.79 8.71 15.04", "O 0.13 9.74 14.99", "O -1.94 7.75 14.82", "O -2.46 5.11 15.04", "O 1.75 8.41 16.80", "O 1.62 3.42 16.84", "O -1.28 -1.03 17.97", "P -0.58 0.39 17.96", "O -0.87 1.20 16.71", "O 0.94 0.04 18.19", "C -1.00 1.31 19.44", "C -0.97 0.44 20.72", "C -2.25 -0.34 21.02", "C -2.07 -1.24 22.24", "C -3.29 -2.09 22.59", "C -3.05 -2.98 23.81", "C -4.27 -3.81 24.22", "C -4.00 -4.72 25.42", "C -5.23 -5.52 25.86", "C -4.97 -6.45 27.04", "C -6.21 -7.22 27.49", "C -5.94 -8.18 28.66", "C -7.18 -8.92 29.14", "C -6.92 -9.88 30.30", "C -8.18 -10.61 30.77", "C -7.94 -11.57 31.94", "C -9.22 -12.25 32.41", "C -8.99 -13.21 33.58", "H 1.30 -0.75 17.67", "H -0.26 2.13 19.50", "H -1.99 1.77 19.30", "H -0.11 -0.26 20.67", "H -0.75 1.10 21.58", "H -3.08 0.36 21.18", "H -2.53 -0.96 20.14", "H -1.19 -1.90 22.08", "H -1.81 -0.61 23.12", "H -4.16 -1.43 22.78", "H -3.56 -2.72 21.72", "H -2.20 -3.66 23.61", "H -2.74 -2.35 24.66", "H -4.60 -4.43 23.37", "H -5.11 -3.13 24.46", "H -3.64 -4.11 26.27", "H -3.18 -5.42 25.18", "H -5.61 -6.11 25.00", "H -6.05 -4.81 26.13", "H -4.17 -7.17 26.77", "H -4.57 -5.87 27.89", "H -7.00 -6.51 27.78", "H -6.61 -7.80 26.64", "H -5.51 -7.60 29.51", "H -5.16 -8.91 28.37", "H -7.62 -9.49 28.29", "H -7.96 -8.19 29.44", "H -6.15 -10.62 29.99", "H -6.47 -9.32 31.15", "H -8.94 -9.86 31.06", "H -8.61 -11.17 29.92", "H -7.48 -11.01 32.78", "H -7.20 -12.33 31.64", "H -9.96 -11.48 32.70", "H -9.67 -12.80 31.57", "H -8.26 -14.00 33.31", "H -8.60 -12.68 34.46", "H -9.93 -13.71 33.89", "O -0.30 4.32 18.26", "P -0.30 5.87 18.04", "O -0.79 6.33 16.69", "O 1.20 6.33 18.26", "C -1.31 6.53 19.38", "C -1.13 5.77 20.71", "C -2.26 4.77 20.96", "C -2.06 3.94 22.22", "C -3.29 3.10 22.60", "C -3.05 2.20 23.81", "C -4.28 1.39 24.23", "C -4.02 0.48 25.43", "C -5.24 -0.31 25.87", "C -4.97 -1.25 27.05", "C -6.20 -2.03 27.50", "C -5.93 -2.98 28.67", "C -7.18 -3.72 29.15", "C -6.92 -4.68 30.31", "C -8.18 -5.40 30.78", "C -7.94 -6.36 31.95", "C -9.22 -7.05 32.42", "C -8.99 -8.01 33.59", "H 1.45 7.14 17.69", "H -1.02 7.59 19.45", "H -2.36 6.50 19.04", "H -0.16 5.24 20.74", "H -1.11 6.50 21.54", "H -3.21 5.34 21.04", "H -2.38 4.11 20.09", "H -1.19 3.27 22.09", "H -1.81 4.60 23.07", "H -4.14 3.78 22.81", "H -3.59 2.49 21.73", "H -2.21 1.51 23.59", "H -2.71 2.82 24.66", "H -4.63 0.78 23.37", "H -5.11 2.09 24.47", "H -3.65 1.09 26.28", "H -3.19 -0.22 25.18", "H -5.62 -0.91 25.01", "H -6.06 0.39 26.14", "H -4.17 -1.96 26.77", "H -4.57 -0.66 27.90", "H -7.00 -1.31 27.79", "H -6.61 -2.60 26.65", "H -5.50 -2.40 29.51", "H -5.15 -3.71 28.37", "H -7.61 -4.29 28.30", "H -7.95 -2.99 29.44", "H -6.15 -5.42 30.01", "H -6.47 -4.12 31.16", "H -8.94 -4.65 31.07", "H -8.61 -5.96 29.93", "H -7.48 -5.81 32.79", "H -7.20 -7.13 31.65", "H -9.96 -6.28 32.71", "H -9.67 -7.60 31.58", "H -8.26 -8.79 33.32", "H -8.59 -7.47 34.47", "H -9.92 -8.50 33.90", "H 3.02 4.02 17.53", "H 0.42 3.84 17.71"]}, "run_times": ["rev-vdW-DF2 relaxation of a molecule in VASP, with the learned potential PET-MAD-S choosing the steps, 3 runs (61 atoms): 573 to 789 s each on 32 vCPUs (AMD EPYC).", "single points of a molecule in VASP, in rev-vdW-DF2, optB88-vdW, BEEF-vdW (61 atoms): 480 s on 32 vCPUs (AMD EPYC).", "single points of a molecule in VASP, in r²SCAN+rVV10 (61 atoms): 666 s on 32 vCPUs (Intel Xeon).", "search over packings with the learned potential PET-MAD-S and D3, 10 runs (90 to 186 atoms): 828 to 3,798 s each on 32 vCPUs (AMD EPYC, Intel Xeon).", "rev-vdW-DF2 relaxation in VASP, with the learned potential PET-MAD-S choosing the steps, 8 runs (64 to 186 atoms): 1,378 to 28,676 s each on 32 vCPUs (AMD EPYC, Intel Xeon).", "single points in VASP, in rev-vdW-DF2, optB88-vdW, BEEF-vdW, 3 runs (64 to 186 atoms): 644 to 1,103 s each on 32 vCPUs (AMD EPYC, Intel Xeon).", "single points in VASP, in r²SCAN+rVV10, 3 runs (64 to 186 atoms): 1,117 to 1,849 s each on 32 vCPUs (AMD EPYC, Intel Xeon).", "single points in VASP, in rev-vdW-DF2, with spin, 2 runs (125 to 186 atoms): 792 to 1,098 s each on 32 vCPUs (AMD EPYC).", "search over packings with the learned potential PET-MAD-S and D3, 10 runs (77 to 125 atoms): 427 to 1,121 s each on 16 vCPUs (AMD EPYC, Intel Xeon)."]}